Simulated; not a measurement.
{"formula": "Ta2O5", "space_group": "C2/c", "property": "point defect", "of": {"defect": "C on Ta's site"}, "method": {"name": "r²SCAN supercell at one k-point, searched from several starting structures in PBEsol, relaxed in VASP, given its energies by single points in our DFT code, corrected for its size, and set against HSE06's band edges, with VASP's changes of energy in a larger supercell of 168 atoms", "program": "VASP 6.6.1 for the supercells' structures, with our DFT code for their energies, our DFT code for the band edges and the permittivity, and pydefect 0.10.1 for the correction", "known_error": "This sort of defect wasn't checked systematically, but donors' levels deeper than 0.1 eV were 0.4 eV from measured ones on average, and anion vacancies' 0.6 eV; formation energies were 0.5 eV off for Schottky and Frenkel pairs, nearly all in halides, and a like calculation of neutral oxygen vacancies was 0.8 eV off; those tests had no larger supercell. All those tests but the oxygen vacancies' had VASP's energies for the supercells, and not our DFT code's. The cells weren't relaxed again in our DFT code, which would usually change the energies only slightly. A capture's relaxation and emission peak are more sensitive to that."}, "notes": ["Charges from +3 to −1 were calculated, in a supercell of 70 atoms whose images lie 9.7 Å apart. There, at one mean-value k-point, away from Γ, VASP relaxed 59 defect structures with PBEsol, and then, with r²SCAN, the best at each charge that the defect held. A relaxation stops, often at its first step in the second functional, once it is predicted to gain under 4 meV more in the first or 8 meV in the second, and that gain is counted. One that runs out of steps may have up to 50 meV left. The size correction (after Kumagai and Oba) uses a static permittivity of 20 to 47 by axis.", "The remaining notes are on the crystal's structure and ground state.", "In a wide-gap oxide of Ti, V, Nb, Ta, Mo or W, the gap in r²SCAN is typically 0 to 15% below the measured edge of absorption, by our tests."], "caution": "Some of these results are doubtful; see the notes after them.", "structure": {"cell": {"a": 12.82, "b": 4.867, "c": 5.534, "beta": 103.83}, "sites": [["Ta", "8f", 0.1403, 0.2463, 0.2653], ["O", "4e", 0, 0.1032, 0.25], ["O", "8f", 0.1103, 0.4452, 0.975], ["O", "8f", 0.2049, 0.0707, 0.6276]], "relaxed_in": "r²SCAN", "starting_structure": "a calculated one from the Open Quantum Materials Database"}, "values": {"host_band_gap_eV": 4.69, "stable_charges": null, "transition_levels": [{"charges": "+3/+2", "above_valence_band_eV": 1.13, "below_conduction_band_eV": 3.56}, {"charges": "+2/+1", "above_valence_band_eV": null, "below_conduction_band_eV": null}, {"charges": "+1/-1", "above_valence_band_eV": null, "below_conduction_band_eV": null}], "formation_energy_with_fermi_level_at_valence_band_top_eV": {"+3": -0.84, "+2": 0.29, "+1": null, "0": 3.27, "-1": 4.37}, "formation_energy_with_fermi_level_in_mid_gap_eV": 2.03, "growth_for_these_energies": {"favours_the_defect": "most", "chemical_potentials_from_elements_at_0_K_eV": {"C": -1.89, "Ta": -8.07}, "in_equilibrium_with": ["O₂ gas at 1000 K and 1 bar", "solid CO₂ from the Materials Project"]}, "unpaired_electrons": {"+3": 0, "+2": 1, "+1": 0, "-1": 0}, "capture_of_a_carrier": {"charge_before": 0, "captures": "electron", "zero_phonon_line_eV": 3.59, "relaxation_energy_eV": null, "mean_phonon_energy_meV": null, "huang_rhys_factor": null, "classical_barrier_to_nonradiative_capture_eV": null, "emission_peak_if_radiative_eV": null, "emission_width_at_300_K_eV": null}}, "ground_state": {"method": "r²SCAN", "program": "our DFT code", "energy_above_hull_meV_per_atom": 0, "magnetic_order": "none"}, "notes_on_the_results": {"notes": ["Aligned by the mean electrostatic potential, HSE06's valence-band top lies 0.72 eV below r²SCAN's, and its conduction-band bottom 0.33 eV above r²SCAN's, whose gap is 3.64 eV with the supercell's settings. These values leave out spin–orbit coupling, which narrows the ground state's gap by 0.04 eV. Unless it is said below, a deep level stays put while those edges move, so its depth changes by that edge's shift.", "The formation energies and levels are from single points in our DFT code with r²SCAN, at the same k-point, on the structures that VASP relaxed: the perfect cell's and the defect's at charges of +3, +2, +1, 0 and −1. The elements' energies are our DFT code's too, as the chemical potentials are. The structures, the spins, the orbitals that decide which states count, the changes in the larger supercell and the relaxation that follows a capture are VASP's. So are r²SCAN's own gap and band edges above.", "With r²SCAN, VASP also relaxed the states that are stable or nearly so in a larger supercell, of 168 atoms whose images lie 12.8 Å apart, and corrected them likewise. That changed their energies by +0.28 eV at +3, +0.18 eV at +2, +0.11 eV at +1, −0.03 eV at 0 and +0.02 eV at −1. The results include those changes, while the structures, the relaxation that follows a capture and any other state's energy are the first cell's. Counting from the valence-band top, the first cell alone gave (+3/+2) at 1.23 eV; (+2/−1) at 1.41 eV. Not all of that is settled. A still larger cell might move (+3/+2) by up to as much again, either way.", "At a charge of −1, it has 3 O at 1.25 to 1.32 Å, where Ta had 6 O at 1.84 to 2.15 Å (of which 3 O are now 2.96 to 3.23 Å away), and lies 1.1 Å off the site. At a charge of +2, with one unpaired electron and 67% of the atoms' spin on one O, it has 3 O at 1.29 to 1.31 Å, where Ta had 6 O at 1.84 to 2.15 Å (of which 3 O are now 2.44 to 3.12 Å away), and lies 1.4 Å off the site, and one O atom has moved 1.6 Å off its site, and two O have formed a bond of 1.33 Å. At a charge of +3, it has 3 O at 1.28 to 1.33 Å, where Ta had 6 O at 1.84 to 2.15 Å (of which 3 O are now 2.39 to 2.99 Å away), and lies 1.4 Å off the site, and one O atom has moved 1.7 Å off its site, and two O have formed a bond of 1.45 Å.", "At a charge of 0 the defect can capture an electron from the conduction-band bottom, which frees 3.59 eV. The energy that the atoms then give to phonons is too sensitive to the small forces that were left on the initial structure, so it isn't given, and nor is what follows from it. Any error in HSE06's gap passes into these energies. This capture is at the level (0/−1), 1.11 eV above the valence-band top and 3.59 eV below the conduction-band bottom. That isn't among the levels above, since the state at a charge of 0 misses being stable by 0.25 eV where it comes nearest. In that state, with one unpaired electron and 71% of the atoms' spin on one O, it has 3 O at 1.25 to 1.32 Å, where Ta had 6 O at 1.84 to 2.15 Å (of which 3 O are now 2.95 to 3.16 Å away), and lies 1.1 Å off the site.", "The closed shell at a charge of +1 came out unstable beside a stable open one, from whose structure it wasn't started. So a lower form or spin of it may have been missed, and its energy and levels aren't settled.", "These numbers aren't settled, and are only for information. The charges that came out stable are +3, +2 and −1. With the Fermi level at the valence-band top, the formation energy came out at 2.68 eV at a charge of +1. Counted from the valence-band top, the runs put the level (+2/−1) at 1.36 eV.", "O₂ is taken as no richer than at 1000 K and 1 bar, and all else is at 0 K. With the Fermi level less than 0.28 eV above the valence-band top, or less than 0.32 eV below the conduction-band bottom, its energy is below zero, so it would form until it had pushed the Fermi level back.", "Its structure at a charge of +1 isn't described here, and may differ by bonds that are broken or made. This C has no valence electron left to give once the defect's charge is −1, so at +3 the further holes are on the host's atoms. Only the nearest neighbours are listed, so longer bonds may be left out. In such a compound of Ta, HSE06's gap may be too wide as well as too narrow, and the levels' depths err with it. The edges' error also passes into the formation energies of charged states, and of those with a shallow or localised carrier.", "This defect has no settled list of stable charges in r²SCAN or HSE06, so the functionals aren't compared on those, or on whether it has donor or acceptor levels. The one level that can be compared is (+3/+2): r²SCAN and HSE06 put it 24% and 25% of the way up their gaps, and differ by 1% of the gap. Levels that aren't settled in r²SCAN or HSE06 are left out of this comparison, and the functionals may differ more on those. These results aren't independent: the hybrid starts from r²SCAN's structures and spins and tries no other charge, and r²SCAN takes HSE06's band edges. The defect wasn't calculated in DD-RSH-CAM. The programs differ too, since r²SCAN's energies are our DFT code's and a hybrid's are VASP's, which can account for part of any disagreement. In r²SCAN, the two programs put this defect's levels up to 0.04 eV apart, or 0.9% of the gap."]}, "run_times": {"this_property": ["Our DFT code, r²SCAN single point, 7 runs: from 4 s (14 atoms, 60 k-points) to 58 s (70 atoms, 1 k-point, spin-polarised, charged cell) on 4 vCPUs, summing to 3.8 min.", "Our DFT code, HSE06 single point with band energies (14 atoms, 36 k-points, bands at 7 k-points): 61 s on 16 vCPUs (AMD EPYC).", "Our DFT code, r²SCAN single point with band energies (14 atoms, 120 k-points, bands at 4 k-points): 8 s on 4 vCPUs (AMD EPYC).", "Our DFT code, r²SCAN DFPT Γ-point phonons, permittivity and Born charges with their ground state (14 atoms, 60 k-points, further k-points of its own for the field's response): 23 s on 16 vCPUs (AMD EPYC).", "pydefect, finite-size charge corrections, 65 runs: 2 to 4 s each on 4 vCPUs, summing to 2.5 min.", "Its runs, timed or not, include those on the perfect crystal, and any on an element, but not those behind its hull of competing phases."]}}